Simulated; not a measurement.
{"formula": "EuTe", "space_group": "Fm-3m", "property": "the optical frequencies, with the atoms that move in each", "method": {"name": "lattice dynamics at Γ, starting from the crystal as relaxed in BLYP", "program": "our DFT code", "run_in": "BLYP", "as_run": ["Our DFT code calculated the vibrations at Γ by perturbation theory in BLYP, for the relaxed crystal, in its magnetic order."], "in_general": "The harmonic frequencies at the zone centre of the primitive cell are calculated in the ground state's own method and magnetic order, for a metal or an insulator. They leave out the longitudinal shift, anharmonicity and the rest of the zone, so they can't show that a crystal is stable. Against 15 or more crystals' measurements, r²SCAN's and HSE06's highest frequency was typically 2 or 3% off, more if soft. Our DFT code gives the force constants, or VASP the forces on displaced atoms, from which our own scripts take them. The scripts impose the crystal's symmetry and the acoustic sum rule, and find the modes.", "caveats": ["The ground state's runs didn't search the filling of the open d or f shell, so a state of lower energy, perhaps with a gap, may have been missed."]}, "notes": ["Our DFT code calculated the vibrations at Γ by perturbation theory in BLYP, for the relaxed crystal, in its magnetic order."], "structure": {"cell": {"a": 6.709}, "sites": [["Eu", "4a", 0, 0, 0], ["Te", "4b", 0.5, 0.5, 0.5]], "relaxed_in": "BLYP", "starting_structure": "a measured one from the Crystallography Open Database"}, "values": {"lowest_optical_vibration_at_Γ_in_cm⁻¹": 92, "highest_vibration_at_Γ_without_the_longitudinal_shift_in_cm⁻¹": 92}, "notes_on_the_results": {"notes": ["Optical vibrations at Γ in cm⁻¹: 92 (×3). Its kinetic energy is 54% Te and 46% Eu.", "Each element's frequency in cm⁻¹, if one of its atoms moved in every primitive cell, all in step, with the other atoms held, as a root mean square over sites and directions: Eu 62 and Te 68. The root mean square of all the frequencies at Γ, with the three acoustic ones as zero, is 65 cm⁻¹."]}, "run_times": {"this_calculation": ["Our DFT code, BLYP DFPT Γ-point phonons with their ground state (2 atoms, 14×14×14 k-mesh, spin-polarised): 82 s on 16 vCPUs (Intel Xeon)."]}}